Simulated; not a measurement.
{"formula": "InN", "space_group": "P6_3mc", "property": "point defect", "of": {"defect": "Zn on In's site"}, "method": {"name": "r²SCAN supercell at one k-point, searched from several starting structures in PBEsol, corrected for its size, and set against HSE06's band edges, with the energies of the states that are stable or nearly so from a larger supercell of 140 atoms", "program": "VASP 6.6.1, with our DFT code for the band edges and the permittivity, and pydefect 0.10.1 for the correction", "known_error": "Twenty-four acceptors' levels were 0.26 eV from measured ones on average, and mostly too deep; formation energies were 0.5 eV off for Schottky and Frenkel pairs, nearly all in halides, and a like calculation of neutral oxygen vacancies was 0.8 eV off; those tests had no larger supercell and no host whose gap r²SCAN closes."}, "notes": ["Charges from +1 to −1 were calculated, in a supercell of 72 atoms whose images lie 10.6 Å apart. There, at one mean-value k-point, away from Γ, VASP relaxed eight defect structures with PBEsol, and then, with r²SCAN, the best at each charge that the defect held. A relaxation stops, often at its first step in the second functional, once it is predicted to gain under 4 meV more in the first or 8 meV in the second, and that gain is counted. One that runs out of steps may have up to 50 meV left. The size correction (after Kumagai and Oba) uses a static permittivity of 13.3 to 15.8 by axis, from our DFT code's perturbation theory with r²SCAN. That functional gives this crystal a direct gap of only 0.07 eV, so the permittivity is a rough one, from a coarse k-mesh that avoids the points of high symmetry."], "caution": "Some of these results are doubtful; see the notes after them.", "values": {"host_band_gap_eV": 0.67, "stable_charges": [0, -1], "transition_levels": [{"charges": "0/-1", "above_valence_band_eV": 0.09, "below_conduction_band_eV": 0.59, "kind": "probably a shallow acceptor"}], "formation_energy_with_fermi_level_at_valence_band_top_eV": {"0": 2.12, "-1": 2.21}, "formation_energy_with_fermi_level_in_mid_gap_eV": 1.87, "growth_for_these_energies": {"chemical_potentials_from_elements_at_0_K_eV": {"Zn": -0.03, "In": 0.0}, "in_equilibrium_with": ["elemental In", "solid ZnIn₂ from Alexandria"]}, "unpaired_electrons": {"0": 1, "-1": 0}}, "structure": {"cell": {"a": 3.548, "c": 5.722}, "sites": [["In", "2b", "1/3", "2/3", 0], ["N", "2b", "1/3", "2/3", 0.3794]], "relaxed_in": "r²SCAN", "starting_structure": "a measured one from the Crystallography Open Database"}, "ground_state": {"method": "r²SCAN", "program": "our DFT code", "energy_above_hull_meV_per_atom": 0, "magnetic_order": "none"}, "notes_on_the_results": {"notes": ["Aligned by the mean electrostatic potential, HSE06's valence-band top lies 0.47 eV below r²SCAN's, and its conduction-band bottom 0.12 eV above r²SCAN's, whose gap is 0.08 eV with the supercell's settings. Unless it is said below, a deep level stays put while those edges move, so its depth changes by that edge's shift.", "With r²SCAN, VASP also relaxed the states that are stable or nearly so in a larger supercell, of 140 atoms whose images lie 13.6 Å apart, and corrected them likewise. That changed their energies by −0.02 eV at +1, +0.03 eV at 0, +0.15 eV at 0 with the hole trapped and −0.03 eV at −1. The results include those changes, while the structures and any other state's energy are the first cell's. Counting from the valence-band top, the first cell alone gave (0/−1) at 0.24 eV. A still larger cell might move (0/−1) by up to as much again, either way.", "At a charge of 0 the hole has a wide orbital made of the band's own states, so that hole's energy is counted from the valence-band top, and moves with it from r²SCAN to HSE06.", "At a charge of −1, it has 4 N at 2.06 Å, where In had 4 N at 2.16 Å. At a charge of 0, with one unpaired electron and 35% of the atoms' spin on four N, it has 4 N at 2.04 to 2.08 Å, where In had 4 N at 2.16 Å.", "By these energies the crystal can't form from N₂ at 1000 K and 1 bar (−1.03 eV for N), so the growth that needs the least of that gas is taken, whether or not it is the best.", "With the Fermi level at the valence-band top, the formation energy is 2.23 eV at a charge of +1. By these runs that charge is never stable, and in a larger cell the defect may not keep it.", "The level (0/−1) is probably shallow, since nearly all of its depth is the correction for the cell's size. Only the nearest neighbours are listed, so longer bonds may be left out.", "The remaining notes are on the crystal's structure and ground state.", "In r²SCAN, a gap as narrow as this crystal's is often half the real one, or less."]}, "run_times": {"this_property": ["Our DFT code, r²SCAN single point, 2 runs (4 atoms): 3 s (196 k-points) and 9 s (4,332 k-points) on 4 vCPUs (AMD EPYC).", "Our DFT code, HSE06 single point with band energies, 2 runs (4 atoms, 320 k-points): 15 s (bands at 1 k-point) and 22 s (bands at 3 k-points) on 16 vCPUs (AMD EPYC).", "Our DFT code, r²SCAN single point with band energies (4 atoms, 320 k-points, bands at 4 k-points): 4 s on 4 vCPUs (AMD EPYC).", "Our DFT code, r²SCAN DFPT permittivity and Born charges with their ground state (4 atoms, 144 k-points): 38 s on 4 vCPUs (AMD EPYC).", "Our DFT code, r²SCAN DFPT Γ-point phonons with their ground state (4 atoms, 144 k-points): 2.7 min on 4 vCPUs (AMD EPYC).", "pydefect, finite-size charge corrections, 14 runs: 2 to 3 s each on 4 vCPUs, summing to 32 s.", "Its runs, timed or not, include those on the perfect crystal, and any on an element, but not those behind its hull of competing phases."]}}